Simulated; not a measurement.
{"formula": "Tl3AtCl2", "space_group": "C2/c", "property": "relaxed structure and formation energy", "method": {"name": "r²SCAN+rVV10", "program": "our DFT code", "known_error": "On compounds with a large volume per atom in our tests, it missed measured formation enthalpies by 0.06 eV per atom and volumes by 1.7% on average."}, "notes": ["The values with spin–orbit coupling rest on a further run, with no atom moved. All the others leave it out. In our tests on six compounds, our DFT code and VASP differed by 0.01 eV per atom on average in the coupling's effect on the formation energy.", "The hull is built from a list of measured and predicted phases of these elements, in the same method. Most of those were relaxed by a learned potential and then loosely by DFT, which in a few left the potential's cell as it was.", "A label such as Tl1 counts that element's sites, in the structure's order.", "The crystal's structure is within 0.1 Å of space group Immm.", "Nearly all the compounds of At from which the hull is built are copies of like elements' compounds, so a missing competing phase is likelier than usual.", "Spin–orbit coupling, left out unless a result names it, is strong in At. In our r²SCAN tests it raised four astatides' formation energies by 0.2 eV per At atom, lowered KAtF₄'s by as much, and narrowed the astatides' gaps by up to 0.9 eV.", "Astatine has no stable isotope, so this crystal is radioactive.", "Without spin–orbit coupling, the gap in r²SCAN+rVV10 of a halide of Tl or Pb is typically about 10% too narrow.", "With spin–orbit coupling a gap in r²SCAN+rVV10 is usually too narrow, so it needn't be nearer the real one than the gap without."], "caution": "Some of these results are doubtful; see the notes after them.", "values": {"formation_energy_eV_per_atom": -0.945, "energy_above_hull_meV_per_atom": 59, "band_gap_eV": 1.82, "density_g_per_cm3": 6.85, "volume_Å3_per_atom": 36.14, "magnetic_order": "none", "formation_energy_with_spin_orbit_eV_per_atom": -0.843, "band_gap_with_spin_orbit_eV": 1.4, "dimensions_of_bonding": 3, "is_polar": false, "nearest_neighbours_Å": {"Tl–Cl": 3.13, "Tl–At": 3.35}, "neighbours": {"Tl1": "4 Cl at 3.22 Å and 2 At at 3.35 Å", "Tl2": "4 Cl (2 at 3.13, 1 at 3.37 and 1 at 3.38 Å) and 2 At at 3.52 Å [TlCl₄At₂ octahedron, angles 84 to 97°]", "At": "6 Tl (2 at 3.35 and 4 at 3.52 Å)", "Cl": "6 Tl at 3.13 to 3.38 Å"}, "lowest_mixture_of_other_formulas": [{"formula": "TlCl", "space_group": "Pm-3m", "share_of_atoms": 0.667, "formation_energy_eV_per_atom": -1.214, "structure_is_from": "the Materials Project"}, {"formula": "TlAt", "space_group": "Cmcm", "share_of_atoms": 0.333, "formation_energy_eV_per_atom": -0.584, "structure_is_by_analogy": true}], "energy_above_that_mixture_meV_per_atom": 59}, "structure": {"cell": {"a": 14.551, "b": 6.702, "c": 9.397, "beta": 108.83}, "sites": [["Tl", "4e", 0, 0.0006, 0.25], ["Tl", "8f", 0.19, 0.5007, 0.595], ["At", "4e", 0, 0.5007, 0.25], ["Cl", "8f", 0.1601, 0.0015, 0.5801]], "relaxed_in": "r²SCAN+rVV10", "before_relaxation": {"source": "a guess, made by putting other elements into another crystal's structure, with its cell estimated from like compounds, by learned potentials and a fit to DFT's volumes", "space_group": "C2/c", "cell": {"a": 14.917, "b": 6.786, "c": 9.397, "beta": 108.36}, "sites": [["Tl", "4e", 0, 0.0007, 0.25], ["Tl", "8f", 0.1931, 0.4978, 0.5966], ["At", "4e", 0, 0.5006, 0.25], ["Cl", "8f", 0.1596, 0.0071, 0.5797]]}}, "notes_on_the_results": {"notes": ["DFT reaches this structure both by itself and after a learned potential has taken the relaxation's first steps. No distortion of lower symmetry was looked for, except any that an order of spins or orbitals brings, so the crystal may be unstable against one.", "Through its 4 Cl, Tl1 shares edges with 4 Tl, and corners with 12 Tl (Tl–Cl–Tl 95 to 178°). Through its 4 Cl, Tl2 shares edges with 5 Tl, and corners with 10 Tl (Tl–Cl–Tl 95 to 178°). That count leaves out At.", "The formation energy is relative to hcp Tl, solid At₂ (a calculated form, as the solid has never been made) and Cl₂ molecules.", "No other structure of this formula was found to lie lower.", "No moments survive from a start with parallel spins.", "Whether the band gap is direct is left open, since the calculated cell is nearly 2 copies of a smaller one, whose bands it folds together."]}, "run_times": {"relaxation_and_ground_state": ["The learned potential PET-MAD, first guess at the structure, which DFT may not use (12 atoms): 14 s on 4 vCPUs (Intel Xeon).", "Our DFT code, r²SCAN+rVV10 single point, 3 runs (12 atoms): from 31 s (15 k-points) to 2.0 min (30 k-points, spin-polarised) on 4 vCPUs (Intel Xeon), summing to 4.5 min.", "Our DFT code, r²SCAN+rVV10 relaxation, 4 runs (12 atoms): from 14 s (30 k-points, 3 steps) to 3.8 min (30 k-points, 28 steps) on 16 vCPUs, summing to 4.6 min.", "Our DFT code, r²SCAN+rVV10 relaxation (12 atoms, 15 k-points, 6 steps): 2.5 min on 4 vCPUs (Intel Xeon).", "Our DFT code, r²SCAN+rVV10 single point with band energies, 2 runs (12 atoms, 30 k-points): 16 s (bands at 75 k-points) and 16 s (bands at 24 k-points) on 16 vCPUs.", "Our DFT code, r²SCAN+rVV10+SOC single point with band energies, 2 runs (12 atoms, 15 k-points): 59 s (bands at 9 k-points) and 7.3 min (with a search for the band edges over many further k-points) on 16 vCPUs (Intel Xeon).", "Together these used 4.0 vCPU-hours."]}}